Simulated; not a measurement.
{"conductor": "Mo (bcc)", "grain_boundary": "asymmetric 48.9° boundary (1 -4 0)/(-10 -2 7) (Σ51)", "guest": "C", "series": ["One C atom in each repeat of the asymmetric 48.9° boundary (1 -4 0)/(-10 -2 7) (Σ51) of Mo (bcc)"], "method_of_the_energies": "Plane-wave PAW DFT in our DFT code, at 0 K, without vibrations or spin–orbit coupling. The periodic cell has 257 atoms, and two boundaries about 17 Å apart, which an inversion makes alike. r²SCAN relaxed its atoms (to 0.015 eV/Å, on a coarser mesh, and without the program's test for saddles) and its third vector. The energies are single points on a mesh of 16 k-points in the whole zone, in a single layer along the normal, with a Gaussian smearing of 0.15 eV extrapolated to none, and with the search for lower electronic states on. Those in PBEsol and RPBE are on r²SCAN's structures, scaled evenly to each method's own bulk volume. The plane waves fade out smoothly around 540 eV in r²SCAN, 510 eV in PBEsol and 510 eV in RPBE. The segregation energy is the cost of moving the guest to the boundary from the perfect crystal, so a negative one favours the boundary. In the perfect crystal the guest has the lowest of 2 forms that r²SCAN relaxed, in holes that a learned potential proposed or in an atom's place. That cell is fixed, and has 144 sites and 64 k-points. Any of the host's atoms that are gained or lost count at the bulk's energy. The clean boundary has the same cutoffs and k-points.", "method_of_the_resistance": "Landauer transmission at zero bias between two semi-infinite perfect crystals, from plane-wave PAW DFT in our DFT code, in r²SCAN, PBEsol and LAK (the meta-GGA of Lebeda, Aschebrock and Kümmel), all on one structure. The junction's potential comes from a slab of 364 atoms, with about 15 Å or more of each crystal, k-points that span 38 Å or more, a Gaussian smearing of 0.1 eV and no search for lower electronic states. Each crystal's potential comes from a bulk run of its own. The plane waves fade out smoothly around 540 eV in r²SCAN, 510 eV in PBEsol and 570 eV in LAK. The conductance per area, G, is averaged over the electrons' energies at 300 K, with the atoms at rest, and is summed over 42 inequivalent k-points in r²SCAN, on a fixed mesh of 10×8. With G₁ and G₂ the perfect crystals' ballistic conductances, the specific resistance is 1/G − (1/G₁ + 1/G₂)/2, a formula that takes the arriving electrons' directions to be randomised. 1 fΩ m² is 10⁻¹⁵ Ω m². The junction is one boundary of the periodic cell, cut midway to the next on each side, and not relaxed again. The program's second, refined self-consistent run was left out.", "structure_found_by": "The clean boundary is the lowest that r²SCAN relaxed after a search on learned potentials. The learned potential PET-MAD relaxed one C atom in each of 209 of the boundary's holes, which gave 123 unlike sites that lie within 4 Å of its plane and beside a disturbed atom. This series takes that potential's three lowest, and others spread evenly over its ranks. This one was number 37 from the lowest, and r²SCAN relaxed it, with no annealing. The guests repeat with the cell.", "tests": "For three lone O and C atoms at such boundaries in Ru and Cu, finer meshes at the boundary changed the segregation energy by at most 0.025 eV (2.5%). A finer sum over k-points, with 15 Å of each crystal in place of 11, changed the added resistance by at most 3% of itself. Thicker grains weren't tested with a guest. Without one, grains about 1.7 times as thick changed the resistance by 7% in MoSi2, by 4% in Cu and by under 2% in seven other conductors. On 15 ordered grain boundaries in 11 conductors, 25 Å of each crystal in the slab changed the resistance by at most 0.5%. As a second code, SIESTA with TBtrans repeated 21 of our smaller general boundaries and faults in PBEsol, on the same structures and by the same formula. Of those, 9 had guests, and all were drawn at random. Our DFT code's whole resistance differed from SIESTA's by a median 0.9%, and by at most 19%.", "lab_check": "We found no usable measurement of what a known amount of an impurity adds to a boundary's resistance. On elemental metals' clean boundaries this method missed its lab check, as in earlier studies, since real polycrystals resisted up to several times as much. These energies haven't been compared with measurements.", "geometry": {"chosen": "At random, from the boundaries with unlike planes on the two sides that fit a small periodic cell, are turned by over 15° and lie over 10° from a symmetric one, leaving out those near Σ3 to Σ11. It stands for a general boundary, but isn't a draw from a real film's.", "lower grain": {"plane": "(1 -4 0)", "along_x": "[0 0 -1]"}, "upper grain": {"plane": "(-10 -2 7)", "along_x": "[-1 -2 -2]"}, "disorientation_deg": 48.9, "that_smallest_equivalent_rotation's_axis_from_the_boundary's_normal_deg": 46, "sigma": 51, "largest_strain_of_either_grain_in_the_plane_percent": 0.0, "r²SCAN_lattice_constants_A": [3.151, 3.151, 3.151]}, "doubts": ["Some of these results are doubtful; see the notes after them."], "guests_per_nm2": 0.81, "segregation_energy_eV": {"r²SCAN": -1.44, "PBEsol": -1.41, "RPBE": -1.26}, "resistance": {"r²SCAN": {"specific_resistance_fOhm_m2": 0.969, "conductance_per_fOhm_m2": 0.5576, "perfect_crystal's_ballistic_conductance_per_fOhm_m2": {"lower grain": 1.24, "upper grain": 1.18}, "percent_of_channels_reflected": {"lower grain": 55.2, "upper grain": 52.9}, "percent_that_must_reflect_for_want_of_a_channel_at_the_same_wavevector_of_this_cell": {"lower grain": 9.0, "upper grain": 4.0}, "change_in_the_resistance_on_every_other_k_point_percent": 0.4}, "PBEsol": {"specific_resistance_fOhm_m2": 0.931, "conductance_per_fOhm_m2": 0.5783, "perfect_crystal's_ballistic_conductance_per_fOhm_m2": {"lower grain": 1.28, "upper grain": 1.22}, "percent_of_channels_reflected": {"lower grain": 55.0, "upper grain": 52.7}, "percent_that_must_reflect_for_want_of_a_channel_at_the_same_wavevector_of_this_cell": {"lower grain": 9.0, "upper grain": 4.0}, "change_in_the_resistance_on_every_other_k_point_percent": 1.0}, "LAK": {"specific_resistance_fOhm_m2": 1.01, "conductance_per_fOhm_m2": 0.535, "perfect_crystal's_ballistic_conductance_per_fOhm_m2": {"lower grain": 1.2, "upper grain": 1.14}, "percent_of_channels_reflected": {"lower grain": 55.3, "upper grain": 53.1}, "percent_that_must_reflect_for_want_of_a_channel_at_the_same_wavevector_of_this_cell": {"lower grain": 9.0, "upper grain": 4.0}, "change_in_the_resistance_on_every_other_k_point_percent": -0.2}}, "its_range_across_methods_as_percent_of_their_mean": 8.4, "resistivity_that_one_such_boundary_across_a_line_every_10_nm_would_add_uOhm_cm": {"r²SCAN": 9.69, "PBEsol": 9.31, "LAK": 10.1}, "the_clean_boundary": {"r²SCAN_energy_J_m2": 2.24, "specific_resistance_fOhm_m2": {"r²SCAN": 1.02, "PBEsol": 0.982, "LAK": 1.07}}, "added_resistance": {"fOhm_m2": {"r²SCAN": -0.05, "PBEsol": -0.051, "LAK": -0.053}, "as_percent_of_the_clean": {"r²SCAN": -4.9, "PBEsol": -5.2, "LAK": -5.0}, "agreement": "Every method has the resistance fall.", "fOhm_m2_on_every_other_k_point": {"r²SCAN": -0.053, "PBEsol": -0.054, "LAK": -0.062}}, "the_boundary": {"about": "In r²SCAN, against the perfect crystal with as many atoms. An atom is disturbed if its dozen or so nearest neighbours lie, as a root mean square, over 0.27 Å from their places on either side. Those counts, the distances and the holes are of the host's atoms alone. A guest's neighbours reach to 1.25 times its shortest bond to another element, allowing for the atoms' sizes.", "guests": [{"height_over_the_boundary's_plane_A": -1.6, "neighbours_A": [["Mo", 2.08], ["Mo", 2.14], ["Mo", 2.14], ["Mo", 2.17], ["Mo", 2.19], ["Mo", 2.2]], "Voronoi_volume_A3": 10.2, "Bader_charge_e": -1.54}], "the_guest_in_the_bulk": {"sort": "an added atom", "neighbours_A": [["Mo", 1.95], ["Mo", 1.95], ["Mo", 2.18], ["Mo", 2.18], ["Mo", 2.18], ["Mo", 2.18]], "Voronoi_volume_A3": 9.2, "Bader_charge_e": -1.56}, "farthest_that_a_host_atom_moved_A": 1.86, "with_the_guests": {"repeat's_area_A2": 122.8, "excess_volume_A3_per_A2": 0.31, "disturbed_atoms_per_nm2": 33.4, "thickness_of_their_layer_A": 6.8, "change_in_pairs_within_3.8_A_per_nm2": {"Mo–Mo": -11.4}, "shortest_distances_A": {"Mo–Mo": {"here": 2.35, "in_the_bulk": 2.73}}, "roomiest_hole's_distance_to_its_atoms_A": {"here": 2.31, "in_the_bulk": 1.76}}, "clean": {"repeat's_area_A2": 122.8, "excess_volume_A3_per_A2": 0.25, "disturbed_atoms_per_nm2": 34.2, "thickness_of_their_layer_A": 6.2, "change_in_pairs_within_3.8_A_per_nm2": {"Mo–Mo": -9.0}, "shortest_distances_A": {"Mo–Mo": {"here": 2.43, "in_the_bulk": 2.73}}, "roomiest_hole's_distance_to_its_atoms_A": {"here": 2.2, "in_the_bulk": 1.76}}}, "structure": {"repeat_in_the_plane_A": [[9.4523, 0.0, 0.0], [0.0, 12.991, 0.0]], "lower_crystal": {"fills_the_heights_below_A": 0.0, "vectors_A": [[-3.1508, 0.0, 0.0], [0.0, -12.991, 0.0], [1.5754, -4.9671, 0.3821]], "atoms_A": [["Mo", 2.363, 8.979, -0.191]]}, "atoms_between_A": [["Mo", 7.091, 4.009, 0.174], ["Mo", 3.94, 4.008, 0.176], ["Mo", 0.791, 4.009, 0.183], ["Mo", 8.667, 12.037, 0.574], ["Mo", 2.361, 12.036, 0.586], ["Mo", 5.513, 12.036, 0.587], ["Mo", 7.086, 7.069, 0.951], ["Mo", 0.785, 7.072, 0.956], ["Mo", 3.938, 7.071, 0.966], ["Mo", 2.367, 2.1, 1.323], ["Mo", 5.521, 2.092, 1.332], ["Mo", 8.673, 2.083, 1.349], ["Mo", 0.788, 10.139, 1.71], ["Mo", 3.936, 10.133, 1.733], ["Mo", 7.086, 10.126, 1.749], ["Mo", 5.509, 5.162, 2.07], ["Mo", 2.361, 5.166, 2.076], ["Mo", 8.666, 5.153, 2.093], ["Mo", 3.946, 0.185, 2.494], ["Mo", 7.101, 0.185, 2.498], ["Mo", 0.794, 0.18, 2.52], ["Mo", 8.656, 8.215, 2.874], ["Mo", 5.508, 8.236, 2.876], ["Mo", 2.369, 8.216, 2.886], ["Mo", 7.099, 3.232, 3.213], ["Mo", 3.938, 3.247, 3.214], ["Mo", 0.799, 3.237, 3.235], ["Mo", 8.658, 11.287, 3.66], ["Mo", 5.51, 11.282, 3.668], ["Mo", 2.365, 11.288, 3.671], ["Mo", 7.078, 6.327, 3.954], ["Mo", 0.776, 6.327, 3.998], ["Mo", 3.921, 6.333, 4.013], ["Mo", 2.376, 1.337, 4.385], ["Mo", 5.548, 1.323, 4.387], ["Mo", 8.698, 1.293, 4.452], ["Mo", 0.794, 9.394, 4.656], ["Mo", 3.915, 9.393, 4.806], ["Mo", 7.075, 9.359, 4.821], ["Mo", 5.476, 4.39, 5.054], ["Mo", 2.371, 4.437, 5.054], ["Mo", 8.657, 4.349, 5.104], ["Mo", 3.963, 12.427, 5.562], ["Mo", 7.101, 12.416, 5.578], ["Mo", 0.804, 12.409, 5.651], ["Mo", 5.505, 7.502, 5.894], ["Mo", 2.297, 7.506, 6.005], ["Mo", 8.667, 7.46, 6.014], ["Mo", 4.05, 2.482, 6.22], ["Mo", 7.146, 2.432, 6.243], ["Mo", 0.801, 2.465, 6.302], ["Mo", 8.664, 10.4, 6.647], ["C", 0.757, 8.854, 6.729], ["Mo", 5.44, 10.551, 6.739], ["Mo", 6.929, 5.462, 6.777], ["Mo", 2.208, 10.418, 6.895], ["Mo", 0.662, 5.456, 6.92], ["Mo", 3.947, 5.753, 7.133], ["Mo", 2.619, 0.703, 7.41], ["Mo", 5.613, 0.698, 7.567], ["Mo", 8.846, 0.585, 7.691], ["Mo", 4.127, 8.674, 7.812], ["Mo", 2.582, 3.742, 7.828], ["Mo", 5.553, 3.686, 8.117], ["Mo", 7.068, 8.505, 8.154], ["Mo", 6.949, 11.567, 8.459], ["Mo", 8.261, 3.21, 8.553], ["Mo", 0.46, 8.189, 8.674], ["Mo", 8.017, 5.949, 8.799], ["Mo", 9.375, 10.819, 9.086], ["Mo", 1.227, 2.428, 9.383], ["Mo", 1.028, 5.365, 9.413], ["Mo", 1.803, 12.806, 9.544], ["Mo", 2.536, 10.276, 9.586], ["Mo", 2.966, 7.535, 9.712], ["Mo", 4.03, 2.164, 9.78], ["Mo", 4.512, 12.571, 9.906], ["Mo", 3.582, 4.919, 9.953], ["Mo", 5.141, 9.948, 10.068], ["Mo", 5.624, 7.267, 10.181], ["Mo", 6.684, 1.869, 10.408], ["Mo", 6.189, 4.587, 10.491], ["Mo", 7.766, 9.543, 10.747], ["Mo", 7.245, 12.26, 10.804], ["Mo", 8.305, 6.948, 11.017], ["Mo", 8.781, 4.153, 11.121], ["Mo", 9.228, 1.474, 11.188], ["Mo", 0.384, 11.801, 11.428], ["Mo", 0.926, 9.14, 11.458], ["Mo", 1.451, 6.499, 11.658], ["Mo", 1.973, 3.743, 11.76], ["Mo", 2.486, 1.109, 11.842], ["Mo", 3.046, 11.418, 11.976], ["Mo", 3.563, 8.763, 12.078], ["Mo", 4.092, 6.093, 12.238], ["Mo", 4.607, 3.366, 12.336], ["Mo", 5.092, 0.743, 12.404], ["Mo", 5.638, 11.05, 12.556], ["Mo", 6.153, 8.397, 12.673], ["Mo", 6.685, 5.713, 12.854], ["Mo", 7.201, 3.011, 12.971], ["Mo", 7.717, 0.368, 13.123], ["Mo", 8.258, 10.656, 13.254], ["Mo", 8.778, 8.01, 13.374], ["Mo", 9.312, 5.312, 13.507], ["Mo", 0.38, 2.637, 13.633], ["Mo", 0.909, 12.964, 13.766], ["Mo", 1.45, 10.278, 13.884], ["Mo", 1.964, 7.62, 14.012], ["Mo", 2.498, 4.93, 14.133], ["Mo", 3.023, 2.255, 14.261], ["Mo", 3.549, 12.578, 14.367], ["Mo", 4.069, 9.907, 14.51], ["Mo", 4.592, 7.239, 14.628], ["Mo", 5.12, 4.553, 14.762], ["Mo", 5.637, 1.88, 14.889], ["Mo", 6.156, 12.206, 15.001], ["Mo", 6.68, 9.533, 15.137], ["Mo", 7.212, 6.858, 15.268], ["Mo", 7.736, 4.173, 15.403], ["Mo", 8.267, 1.501, 15.539], ["Mo", 8.789, 11.817, 15.663], ["Mo", 9.313, 9.144, 15.793], ["Mo", 0.389, 6.467, 15.917], ["Mo", 0.911, 3.793, 16.048], ["Mo", 1.444, 1.118, 16.172], ["Mo", 1.961, 11.44, 16.299], ["Mo", 2.49, 8.763, 16.426], ["Mo", 3.012, 6.087, 16.549]], "upper_crystal": {"fills_the_heights_above_A": 16.613, "vectors_A": [[9.4523, 0.0, 0.0], [0.0, 12.991, 0.0], [0.5251, -2.6746, 0.1274]], "atoms_A": [["Mo", 3.012, 6.087, 16.549]]}}, "notes_on_the_results": {"doubts": ["The host has changed its form, which the added resistance includes. With the guests taken out again, r²SCAN relaxes it to 0.80 eV a repeat above the clean form, where it has 0.97 fΩ m² against the clean form's 1.02."]}, "run_times": ["relaxations of the guest in the boundary's holes, on the learned potential PET-MAD (257 atoms): 922 s on 32 vCPUs (AMD EPYC).", "r²SCAN relaxation of the boundary with its guest, in our DFT code (257 atoms): 26 s on one H200.", "r²SCAN single points of the grains' perfect crystals, in our DFT code, 2 runs (1 atoms): 8 to 14 s each on one H200.", "r²SCAN relaxation of the clean boundary, in our DFT code (255 atoms): 17 s on one H200.", "relaxations of the guest in the perfect crystal's holes, on the learned potential PET-MAD (145 atoms): 44 s on 32 vCPUs (AMD EPYC).", "r²SCAN relaxation of the guest in the perfect crystal, in our DFT code, 2 runs (144 to 145 atoms): 14 to 24 s each on one H200.", "r²SCAN single point of the perfect supercell, in our DFT code, 2 runs (144 atoms): 8 to 79 s each on one H200.", "r²SCAN single point of the guest in the perfect crystal, in our DFT code (145 atoms): 89 s on one H200.", "PBEsol relaxation of the bulk, in our DFT code (1 atoms): 7 s on 16 vCPUs (AMD EPYC).", "PBEsol single point of the guest in the perfect crystal, in our DFT code (145 atoms): 55 s on one H200.", "PBEsol single point of the perfect supercell, in our DFT code (144 atoms): 38 s on one H200.", "RPBE relaxation of the bulk, in our DFT code (1 atoms): 9 s on 16 vCPUs (AMD EPYC).", "RPBE single point of the guest in the perfect crystal, in our DFT code (145 atoms): 60 s on one H100.", "RPBE single point of the perfect supercell, in our DFT code (144 atoms): 38 s on one H200.", "r²SCAN single point of the bicrystal with its guests, in our DFT code (257 atoms): 149 s on one H200.", "PBEsol single point of the bicrystal with its guests, in our DFT code (257 atoms): 79 s on one H200.", "PBEsol single points of the grains' perfect crystals, in our DFT code (1 atoms): 10 s on one H200.", "RPBE single point of the bicrystal with its guests, in our DFT code (257 atoms): 78 s on one H200.", "RPBE single points of the grains' perfect crystals, in our DFT code (1 atoms): 11 s on one H200.", "r²SCAN single point of the bicrystal, in our DFT code (255 atoms): 132 s on one H200.", "PBEsol single point of the bicrystal, in our DFT code (255 atoms): 97 s on one H200.", "RPBE single point of the bicrystal, in our DFT code (255 atoms): 71 s on one H200.", "r²SCAN transmission in our DFT code, 3 runs (363 to 364 atoms): 378 to 380 s each on one H200.", "PBEsol transmission in our DFT code, 2 runs (363 to 364 atoms): 321 to 322 s each on one H200.", "LAK transmission in our DFT code, 2 runs (363 to 364 atoms): 389 to 390 s each on one H200.", "r²SCAN relaxation of the boundary with its guests taken out again, in our DFT code (255 atoms): 26 s on one H200."]}